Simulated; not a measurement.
{"material": "amorphous SiO₂/largely crystalline HfO₂ with an oxide layer of 75% Be and 25% Tb", "family": "dipole layers between amorphous silica and largely crystalline hafnia", "design": {"dopant": "Be", "codopant": "Tb", "share": 25}, "added_cations_1e14_per_cm2": {"Be": 5.44, "Tb": 1.81}, "method": "Learned potentials made this structure. NEP89 quenched the two films, and PET-MAD relaxed them, and then, with every mass set to 25 u, melted the middle of the stack at 5000 K, held it at 3200 K for 4.5 ps, cooled it to 1400 K in 9 ps and then to 100 K, and relaxed it. r²SCAN in our DFT code at 500 eV (PAW, Γ point, dipole correction) then relaxed it for up to 12 steps, towards 0.12 eV/Å. Atoms tagged 0 stayed where the potentials put them, and those tagged 2 moved as one body. The undoped stacks' and crystalline oxides' values were calculated beforehand in our DFT code, with the same PAW files. A threshold shift is the vacuum step of a blank, which is the same stack with a layer of HfO₂, less this stack's. The learned potential is poor for open 4f shells, so it melted Y in place of Tb, and only the DFT relaxation tells the two apart. There Tb is trivalent, with its 4f electrons held in the core, so their levels are left out of the gap.", "check_against_measurements": "This method missed its check: for six elements, differences between mean shifts were 0.32 V off, where 0.25 was allowed and predicting no change gives 0.44. That supports a large change's direction, and not its size. The other quantities are unchecked. No measured shift was compared for Be. No measured shift was compared for Tb.", "limits": "There is no silicon channel, gate metal or fixed charge, and the layer was put at the interface by hand. The potentials have no explicit long-range electrostatics. PET-MAD's energies favour large dipoles more than r²SCAN's do, so it probably exaggerates differences between layers. The slab's free faces can set its gap. The melt's height is fixed by an assumed volume for each oxide, which the added thickness mostly repeats.", "note": "This is one small glass. Its step scatters from glass to glass by 0.6 to 1.2 V, depending on the layer, so only the mean of many is a prediction. A state's shares are as our DFT code divides it among the atoms, and another division would give other shares.", "caution": "Some of these results are doubtful; see the notes after them.", "zero_of_the_shifts": "The blank only adds HfO₂ to HfO₂, which should shift nothing, yet its vacuum step lies 0.26 ± 0.05 V from that of the stack with no layer, for an unknown cause. So the zero of these shifts is unsure by about that much, and those from the blank were mostly more negative than the measured ones. This layer's mean shift is negative from the blank and positive from the stack with no layer, so the calculation doesn't show which way it moves a threshold.", "threshold_shift_of_all_cells_V": {"mean": -0.131, "standard_error": 0.073, "cells": 128, "mean_from_the_stack_with_no_layer": 0.133}, "r2SCAN": {"vacuum_step_hafnia_less_silica_eV": -1.362, "slab_gap_eV": 4.523, "highest_filled_state_shares": {"Si": 0.0, "O": 0.95, "Hf": 0.05, "Tb": 0.0, "Be": 0.0}, "lowest_empty_state_shares": {"Si": 0.0, "O": 0.41, "Hf": 0.57, "Tb": 0.0, "Be": 0.01}, "threshold_shift_V": -0.416, "largest_force_left_eV_per_angstrom": 8.388, "dopants": {"Be": {"effective_coordination_number": 2.96, "oxygen_bond_angstrom": 1.573, "share_of_its_oxygens_on_Si": 0.35, "share_of_its_oxygens_on_Hf": 0.82}, "Tb": {"effective_coordination_number": 5.22, "oxygen_bond_angstrom": 2.292, "share_of_its_oxygens_on_Si": 0.5, "share_of_its_oxygens_on_Hf": 0.5}}, "Si_O_Si_bridges": 41, "oxygens_on_one_Si": 14, "O_O_bonds": 0}, "structure_from_the_learned_potentials": {"cell_angstrom": [10.5, 10.5, 28.0], "elements": "Si O O Si O O O O O O O O O O Si O O O O Si O Si O Si O O O Si O O Si O Si Si O O O O O Si O O Si Si Si Si Si O O O O O O Si Si O O O Si Si Si Si O O O O O O Si Si O O O O O Hf O O Hf Hf O O O Hf Hf O Hf O Hf O O Hf O O O O O O O O O O Hf Hf O Hf O Hf Hf Hf O O Hf O O O O O O O O Hf O O O O O O Hf O O Hf O Hf Hf O Hf O Hf Hf Hf O O O Tb Be Be O O O O O O O O Be Be Be O Tb Be", "tags": "01100000110010110111111101010010011001101110101111100110110000110000011012222112121222122211122222122121112111112111221112112121122211112221212211111111111111111", "positions_angstrom": [[5.218, 5.362, 8.137], [3.056, 6.506, 11.212], [8.534, 3.642, 9.562], [4.324, 3.213, 6.248], [1.137, 1.319, 6.064], [6.629, 0.207, 6.266], [0.399, 10.289, 8.218], [4.559, 6.758, 7.578], [3.298, 3.618, 9.976], [1.22, 6.513, 14.488], [2.836, 3.386, 5.606], [2.194, 7.564, 6.794], [0.984, 8.193, 10.085], [7.838, 1.337, 8.384], [1.761, 3.336, 9.504], [9.109, 6.201, 10.124], [4.456, 1.588, 6.377], [9.03, 8.933, 9.894], [5.481, 7.723, 12.902], [1.535, 9.661, 13.417], [5.334, 5.34, 9.705], [4.212, 9.98, 9.581], [3.242, 0.48, 10.434], [4.846, 3.94, 10.383], [0.028, 6.51, 5.645], [9.086, 7.905, 12.313], [10.154, 7.907, 7.799], [1.692, 7.338, 11.324], [5.563, 3.87, 5.372], [4.366, 4.037, 7.67], [7.42, 0.846, 12.357], [4.326, 9.26, 6.425], [7.028, 4.199, 6.074], [9.557, 4.887, 9.274], [0.3, 9.218, 14.397], [3.38, 8.829, 8.79], [7.637, 2.713, 6.282], [7.005, 7.572, 10.787], [3.136, 2.155, 12.655], [1.472, 2.885, 6.342], [0.926, 3.985, 13.417], [5.017, 9.214, 10.714], [3.39, 9.33, 15.696], [0.607, 7.782, 6.476], [0.514, 5.5, 13.414], [0.201, 0.11, 6.597], [8.608, 7.604, 10.778], [4.776, 4.412, 11.927], [8.652, 0.802, 13.434], [6.377, 2.089, 15.61], [2.683, 10.227, 14.484], [1.792, 2.91, 7.934], [9.182, 0.542, 6.285], [6.101, 8.572, 11.688], [7.557, 2.332, 9.677], [9.522, 5.233, 7.695], [5.984, 2.832, 9.941], [1.321, 2.165, 10.543], [10.381, 8.952, 9.031], [7.81, 1.194, 6.782], [5.103, 0.162, 6.818], [3.623, 8.076, 7.364], [0.61, 4.488, 9.64], [7.97, 1.44, 10.95], [5.194, 0.178, 8.426], [0.514, 9.245, 5.761], [6.644, 5.122, 7.369], [0.252, 3.848, 5.869], [9.777, 5.136, 6.108], [2.353, 1.346, 11.497], [6.217, 1.738, 12.92], [8.309, 4.967, 5.386], [0.263, 6.856, 18.39], [5.36, 8.436, 20.803], [5.362, 5.717, 20.619], [1.864, 6.972, 22.201], [1.863, 5.718, 20.619], [4.65, 10.255, 16.297], [6.92, 3.377, 17.278], [5.358, 1.716, 22.192], [5.298, 2.208, 18.011], [3.609, 0.423, 22.557], [2.208, 9.085, 16.761], [7.11, 9.554, 21.089], [0.111, 4.309, 21.107], [1.858, 3.191, 20.81], [7.31, 8.46, 16.932], [7.107, 2.864, 22.626], [8.857, 1.716, 22.195], [8.86, 3.195, 20.814], [2.01, 8.471, 12.486], [5.586, 6.725, 14.59], [8.677, 3.356, 14.772], [7.109, 8.118, 22.623], [1.854, 0.468, 20.606], [8.864, 5.723, 20.625], [8.857, 0.469, 20.606], [1.862, 8.438, 20.803], [9.328, 8.369, 16.468], [0.108, 2.863, 22.628], [5.359, 0.466, 20.605], [3.398, 10.149, 18.985], [3.61, 4.306, 21.099], [0.086, 2.348, 17.872], [7.469, 7.009, 18.427], [5.461, 6.079, 18.407], [3.612, 8.12, 22.622], [2.178, 6.144, 18.538], [3.484, 3.461, 17.29], [9.109, 5.79, 18.522], [7.075, 4.459, 18.975], [7.238, 10.295, 15.894], [5.361, 6.97, 22.202], [3.819, 7.189, 18.596], [3.83, 5.714, 13.86], [3.674, 4.593, 19.047], [7.107, 0.422, 22.562], [3.614, 5.675, 22.574], [0.394, 3.366, 16.234], [1.281, 0.49, 12.506], [8.557, 2.125, 17.392], [3.611, 9.555, 21.085], [5.72, 7.273, 16.628], [6.983, 9.793, 12.252], [7.111, 5.675, 22.579], [0.475, 0.156, 18.438], [8.861, 8.441, 20.811], [10.432, 4.096, 18.946], [8.43, 1.395, 15.272], [5.361, 3.19, 20.808], [0.118, 5.676, 22.582], [1.857, 1.716, 22.194], [2.414, 5.088, 16.918], [5.149, 0.31, 18.5], [9.315, 7.738, 14.225], [6.728, 9.63, 18.582], [0.112, 9.557, 21.087], [0.106, 0.422, 22.562], [8.863, 6.973, 22.207], [0.343, 9.638, 16.706], [7.11, 4.309, 21.104], [3.694, 7.865, 15.073], [3.608, 2.864, 22.623], [0.115, 8.119, 22.621], [4.98, 3.208, 13.783], [2.046, 0.582, 18.968], [8.094, 4.68, 14.203], [2.17, 2.027, 18.11], [9.394, 5.679, 13.964], [0.631, 6.261, 11.983], [5.311, 4.641, 16.922], [7.464, 7.712, 14.854], [10.397, 0.895, 15.868], [6.6, 5.008, 14.217], [8.595, 4.831, 16.818], [2.766, 6.652, 14.548], [9.553, 4.024, 15.889], [3.868, 5.698, 12.244], [3.437, 2.788, 15.399], [1.587, 2.276, 14.41], [5.927, 0.589, 15.734]]}, "structure_after_r2SCAN": {"cell_angstrom": [10.5, 10.5, 28.0], "elements": "Si O O Si O O O O O O O O O O Si O O O O Si O Si O Si O O O Si O O Si O Si Si O O O O O Si O O Si Si Si Si Si O O O O O O Si Si O O O Si Si Si Si O O O O O O Si Si O O O O O Hf O O Hf Hf O O O Hf Hf O Hf O Hf O O Hf O O O O O O O O O O Hf Hf O Hf O Hf Hf Hf O O Hf O O O O O O O O Hf O O O O O O Hf O O Hf O Hf Hf O Hf O Hf Hf Hf O O O Tb Be Be O O O O O O O O Be Be Be O Tb Be", "tags": "01100000110010110111111101010010011001101110101111100110110000110000011012222112121222122211122222122121112111112111221112112121122211112221212211111111111111111", "positions_angstrom": [[5.218, 5.362, 8.137], [3.163, 6.571, 11.105], [8.437, 3.626, 9.574], [4.324, 3.213, 6.248], [1.137, 1.319, 6.064], [6.629, 0.207, 6.266], [0.399, 10.289, 8.218], [4.559, 6.758, 7.578], [3.211, 3.699, 9.946], [1.119, 6.475, 14.327], [2.836, 3.386, 5.606], [2.194, 7.564, 6.794], [1.025, 8.21, 10.006], [7.838, 1.337, 8.384], [1.705, 3.318, 9.487], [9.122, 6.158, 10.117], [4.456, 1.588, 6.377], [9.049, 8.906, 9.918], [5.465, 7.819, 12.845], [1.568, 9.665, 13.315], [5.33, 5.356, 9.696], [4.258, 9.95, 9.566], [3.278, 0.408, 10.43], [4.764, 3.958, 10.304], [0.028, 6.51, 5.645], [9.27, 7.822, 12.292], [10.154, 7.907, 7.799], [1.778, 7.364, 11.207], [5.563, 3.87, 5.372], [4.366, 4.037, 7.67], [7.421, 0.734, 12.488], [4.326, 9.26, 6.425], [7.028, 4.199, 6.074], [9.498, 4.842, 9.261], [0.391, 9.222, 14.352], [3.38, 8.829, 8.79], [7.637, 2.713, 6.282], [7.076, 7.465, 10.844], [3.216, 2.119, 12.534], [1.472, 2.885, 6.342], [1.039, 3.926, 13.11], [5.225, 9.278, 10.636], [3.565, 9.41, 15.442], [0.607, 7.782, 6.476], [0.59, 5.432, 13.169], [0.201, 0.11, 6.597], [8.677, 7.558, 10.801], [4.75, 4.392, 11.847], [8.788, 1.133, 13.325], [6.522, 2.178, 15.678], [2.74, 10.296, 14.294], [1.792, 2.91, 7.934], [9.182, 0.542, 6.285], [6.212, 8.555, 11.658], [7.433, 2.331, 9.658], [9.522, 5.233, 7.695], [5.849, 2.824, 9.813], [1.332, 2.095, 10.472], [10.381, 8.952, 9.031], [7.81, 1.194, 6.782], [5.103, 0.162, 6.818], [3.623, 8.076, 7.364], [0.52, 4.406, 9.646], [7.581, 1.546, 11.076], [5.194, 0.178, 8.426], [0.514, 9.245, 5.761], [6.644, 5.122, 7.369], [0.252, 3.848, 5.869], [9.777, 5.136, 6.108], [2.374, 1.305, 11.427], [6.035, 1.081, 13.466], [8.309, 4.967, 5.386], [0.566, 7.641, 17.948], [5.666, 9.023, 20.282], [5.667, 6.304, 20.097], [2.169, 7.559, 21.679], [2.168, 6.305, 20.097], [4.862, 10.414, 15.788], [7.209, 3.876, 16.715], [5.664, 2.303, 21.671], [5.33, 2.879, 17.715], [3.914, 1.01, 22.035], [2.424, 9.194, 16.599], [7.415, 10.141, 20.568], [0.416, 4.896, 20.585], [2.163, 3.778, 20.289], [7.37, 8.807, 16.52], [7.412, 3.45, 22.105], [9.163, 2.303, 21.673], [9.166, 3.782, 20.292], [2.029, 8.496, 12.367], [5.582, 6.743, 14.482], [8.465, 3.515, 14.786], [7.415, 8.705, 22.101], [2.159, 1.055, 20.084], [9.17, 6.31, 20.103], [9.162, 1.056, 20.084], [2.168, 9.025, 20.281], [9.38, 8.447, 16.269], [0.414, 3.45, 22.106], [5.664, 1.052, 20.083], [3.729, 10.734, 18.442], [3.916, 4.893, 20.578], [0.197, 2.81, 17.597], [7.607, 7.456, 18.076], [5.694, 6.491, 17.993], [3.917, 8.707, 22.1], [2.484, 6.821, 18.07], [3.67, 3.856, 16.977], [9.393, 6.466, 18.008], [7.302, 4.939, 18.447], [7.428, 10.412, 15.266], [5.667, 7.557, 21.68], [4.12, 7.738, 18.311], [3.813, 5.699, 13.764], [3.889, 5.195, 18.532], [7.412, 1.009, 22.04], [3.919, 6.262, 22.052], [0.409, 3.589, 15.821], [1.271, 0.501, 12.421], [8.715, 2.509, 17.257], [3.917, 10.142, 20.564], [5.744, 7.711, 16.321], [7.276, 9.646, 12.225], [7.417, 6.262, 22.058], [0.72, 0.329, 18.272], [9.167, 9.028, 20.29], [10.708, 4.75, 18.417], [8.646, 1.524, 15.268], [5.666, 3.777, 20.286], [0.424, 6.263, 22.061], [2.162, 2.303, 21.672], [2.669, 5.652, 16.409], [5.44, 0.893, 17.829], [9.515, 7.602, 14.199], [7.026, 10.202, 18.063], [0.418, 10.144, 20.566], [0.411, 1.008, 22.041], [9.169, 7.56, 21.686], [0.502, 9.612, 16.702], [7.416, 4.896, 20.583], [3.702, 7.908, 14.855], [3.914, 3.451, 22.101], [0.421, 8.706, 22.099], [5.008, 3.237, 13.662], [2.302, 1.02, 18.502], [8.042, 4.721, 13.89], [2.254, 2.46, 17.691], [9.466, 5.484, 13.737], [0.747, 6.22, 11.775], [5.528, 5.131, 16.362], [7.602, 7.575, 14.662], [10.541, 0.942, 15.839], [6.579, 5.024, 13.853], [8.895, 5.381, 16.385], [2.742, 6.516, 14.666], [9.69, 4.465, 15.368], [3.882, 5.729, 12.18], [3.494, 3.011, 15.184], [1.656, 2.27, 14.279], [6.085, 0.73, 14.75]]}, "notes_on_the_results": {"known_limit": "Where our DFT code holds a lanthanide's 4f shell in the core, it uses pslibrary's PAW files with an added f projector. That projector was set by agreement with VASP, so a repeat in VASP isn't wholly independent. "}, "run_times": ["melt and quench of 2 cells with the learned potential PET-MAD, 64 runs (161 atoms): 2,638 to 6,477 s each on 4 vCPUs (AMD EPYC, Intel Xeon).", "r²SCAN relaxation in our DFT code, 128 runs (161 atoms): 132 to 972 s each on 16 vCPUs (AMD EPYC, Intel Xeon).", "HSE06 single point in our DFT code, 4 runs (161 atoms): 801 to 875 s each on 16 vCPUs (AMD EPYC, Intel Xeon)."]}